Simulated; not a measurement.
{"fragment": "I", "formula": "I", "covered_by": "Cl*, 8 in the cell, or 6.9 a nm²", "face": "NiSi(111)", "about": "Part of a network of reactions for the thermal atomic layer deposition of NiSi on itself. The slab was cut from the crystal at rev-vdW-DF2's lattice (a = 5.156, b = 3.364, c = 5.600 Å), and is 8.2 Å thick, with its lowest 57% of atoms held and Ni and Si outermost. In rev-vdW-DF2 it had the lowest surface energy, by only 1 to 3%, of 39 endings of 9 low-index faces that aren't polar, each in its smallest cell, at chemical potentials midway between those of the film's equilibria with its two neighbouring solids. In rev-vdW-DF2's tests of this slab with Cl, CO and an adatom, a finer k-mesh than the energies' moved an energy of adsorption by up to 0.01 eV (0.8%), a wider cell (where the site was the same) by 0.009 eV (0.7%), and more held layers by 0.03 eV (2.3%), where the percentages are of those energies' mean size.", "method": "Plane-wave PAW DFT in our DFT code. rev-vdW-DF2 made the structures and vibrations, from starts that learned potentials proposed, and r²SCAN+rVV10, optB88-vdW and RPBE are single points on those structures. optB88-vdW is close kin to rev-vdW-DF2, so their agreement shows little. RPBE has no dispersion, so it binds large fragments too weakly, to the slab and to each other. A star marks what is adsorbed. Energies are electronic, with no zero-point energy unless they say so. PET-MAD ran with D3 dispersion. The slab is Ni42Si48, with its lowest 51 atoms held, in a cell of 1.16 nm² by 22.5 Å, with a dipole correction. Its k-mesh is 2×2 shifted for structures and 3×3 shifted for energies, which are extrapolated from a Gaussian smearing of 0.2 eV. Each energy had a search for lower electronic states. rev-vdW-DF2's also tested for a magnet, and the other methods have spin only where it found one. In a bond or a structure the slab's atoms are marked (s) and the layer's (l), and z is from the slab's highest atom under the layer alone. Atoms count as bonded within 1.22 times the sum of their covalent radii plus 0.1 Å, and hollows of different stacking aren't told apart. Wavenumbers are with the slab held still, so by the reduced mass the stretch of a bond to one of its atoms is too low, by up to about half where that atom is much the lighter. The layer is held still too, so the stretch of a heavy atom's bond to one of its light atoms can be several times too low. The layer's copies are spectators, and whatever the equation names is added to them. Every structure has that same count, which stay whole on the slab but are arranged anew, and its energy is taken against the layer alone, as its own search arranged it, which needn't be the lowest way. What is added can squeeze the spectators into the rest of a small cell, which can cost more than on a wide face at this coverage. Only a metal atom that is added, bare or in a complex, may bond to spectators, and not if one of its ligands is their like. Any other bond to one counts as another species, and so as another step. Whether such a layer would form, or last at a process's temperature, isn't tested here.", "the_layer_alone_in_rev-vdW-DF2": {"copies_by_their_bonds": {"Cl to 1 Si": 6, "Cl to 1 Ni and 1 Si": 2}}, "known_errors": ["Against 9 binding energies of H, O and small molecules on Ru, Rh and Ir, derived from measurements, the mean absolute error was 0.33 eV (29% of the mean size) in rev-vdW-DF2, 0.49 (43%) in r²SCAN+rVV10, 0.33 (29%) in optB88-vdW and 0.29 (25%) in RPBE. In rev-vdW-DF2, all of them were too strong. RPBE's error is mostly that of NH₃ and two alkanes, which it binds too weakly or not at all. In rev-vdW-DF2, 7 differences between them of over 0.2 eV (0.61 on average) were 25% off, and 100% had the right sign. So rev-vdW-DF2 missed our pass mark (0.2 eV and 25%, with differences under 50% off and 85% right in sign). Trends between faces are barely tested. No measured case had a halogen, a precursor or a large ligand, or was on Mo or a compound.", "That check is of clean faces. Among spectators only two values were checked, water's binding among O on Ru and CO's barrier to burning among O on Rh (with 0.44 of a layer, against the measured 0.5), and the mean absolute error was 0.18 eV (20% of the mean size) in rev-vdW-DF2, 0.33 (37%) in r²SCAN+rVV10, 0.18 (21%) in optB88-vdW and 0.27 (30%) in RPBE. These are too few for a pass.", "A lower arrangement may exist. A fragment that is no step's reactant has seldom had such a start.", "Of 161 random states and tops on covered faces, a search twice as long from another seed found one lower by over 0.1 eV for 29 (18%), by 1.12 eV at most, and only a higher one for 25. It found one for 1 of the 2 that had none.", "In 14 random cases with no spin in the narrower cells, VASP's r²SCAN+rVV10 gave the saddles' heights over their two ends within 0.008 eV of this program's on average (1.0% of their mean size), and 0.04 eV at worst."], "search": "The learned potential PET-MAD relaxed 62 starts, and then 32 changes to the lowest. Another learned potential relaxed the lowest again. DFT relaxed 4 of the proposed structures.", "reaction": "I(g) → I*", "its_energy_eV": {"covered": {"rev-vdW-DF2": -2.16, "r²SCAN+rVV10": -2.22, "optB88-vdW": -2.14, "RPBE": -1.35, "range": "0.87 eV, 44% of their mean size (0.08 eV without RPBE)", "signs": "agree"}, "clean": {"rev-vdW-DF2": -2.8, "r²SCAN+rVV10": -2.91, "optB88-vdW": -2.8, "RPBE": -2.33}}, "rise_from_the_clean_face_eV": {"rev-vdW-DF2": 0.64, "r²SCAN+rVV10": 0.69, "optB88-vdW": 0.66, "RPBE": 0.98, "range": "0.34 eV, 46% of their mean size (0.05 eV without RPBE)", "signs": "agree"}, "in_rev-vdW-DF2": {"bonded": "I to 1 Ni and 1 Si", "bonded_on_the_clean_face": "I to 1 Si", "bonds_to_the_slab_Å": {"I1–Si(s)": [2.62], "I1–Ni(s)": [2.63]}, "bader_charge_e": -0.18, "work_function_eV": {"the_layer_alone": 5.57, "with_it": 5.44}, "wavenumbers_cm-1": "42 79 124", "to_the_nearest_spectators_Å": ["I1–Cl(l) 3.60", "I1–Cl(l) 3.62", "I1–Cl(l) 3.64"], "structure_Å": "I1 0.00 0.00 2.00; Si(s) 0.35 -1.18 -0.32; Ni(s) -1.06 0.66 -0.32; Cl(l) -1.94 3.03 2.07; Cl(l) 3.61 -0.26 2.06; Cl(l) 1.69 -3.22 1.91"}, "run_times": ["a search for a fragment's layers with the learned potential PET-MAD (106 atoms): 2,197 s on 16 vCPUs (AMD EPYC).", "anneals by molecular dynamics, and relaxations with a learned potential, and not DFT (98 atoms): 112 s on one shared H100.", "relaxations with a learned potential, and not DFT, 2 runs (98 to 99 atoms): 1 s each on one shared H100.", "rev-vdW-DF2 relaxation of a slab in our DFT code, 9 runs (98 to 99 atoms): 69 to 174 s each on 16 vCPUs (AMD EPYC, Intel Xeon).", "rev-vdW-DF2 single point on a slab in our DFT code, with a search for lower electronic states, 4 runs (98 to 99 atoms): 203 to 374 s each on 16 vCPUs (AMD EPYC, Intel Xeon).", "a search for a fragment's poses with the learned potential PET-MAD (91 atoms): 94 s on 16 vCPUs (AMD EPYC).", "a search for a fragment's poses among spectators with the learned potential PET-MAD (99 atoms): 348 s on 16 vCPUs (AMD EPYC).", "r²SCAN+rVV10 single point on a slab in our DFT code, with a search for lower electronic states, 2 runs (98 to 99 atoms): 116 to 220 s each on 16 vCPUs (AMD EPYC, Intel Xeon).", "optB88-vdW single point on a slab in our DFT code, with a search for lower electronic states, 2 runs (98 to 99 atoms): 59 to 61 s each on 16 vCPUs (AMD EPYC).", "RPBE single point on a slab in our DFT code, with a search for lower electronic states, 2 runs (98 to 99 atoms): 39 to 163 s each on 16 vCPUs (AMD EPYC, Intel Xeon).", "rev-vdW-DF2 force constants of an adsorbate by finite differences in our DFT code (99 atoms): 336 s on 16 vCPUs (Intel Xeon)."]}